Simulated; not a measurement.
{"formula": "LiEu2IrO6", "space_group": "P2_1/c", "property": "surface energy and work function", "of": {"face": "(0 1 0)", "termination": "O, with O at 0.60 Å beneath it as cut"}, "method": {"name": "r²SCAN on a slab", "program": "dft", "known_error": "In our r²SCAN tests on four faces of Fe and Ni, work functions were 0.25 to 1.0 eV too low, and Fe's mean surface energy matched measurement; other magnets' are untested."}, "notes": ["The slab was started in the crystal's magnetic order, and no other was tried at the face.", "Its f electrons can settle in other orbitals than the crystal's, which isn't checked directly. In our tests that moved a metal's surface energy by about 0.1 J/m², and made an oxide's far too high.", "The surface stress is rough: in our test on one face of a metal, it went from 0.8 to 1.9 N/m with the mesh and the thickness.", "The moments are sizes, for each element's outermost atoms, however deep those lie. Each is within a sphere whose radius is about 0.4 of its atom's shortest bond, so a change in that bond at the face changes the value by that alone.", "The cut isn't flat, but goes round some atoms.", "The cut breaks 19.3 Eu–O (2.37 to 2.67 Å) and 9.6 Li–O (2.13 Å) bonds per nm², for the two new faces together.", "The slab is bare and stoichiometric. A learned potential (PET-OMat) chose its cut and starting positions, from which r²SCAN relaxed it. A reconstruction may have been missed, and no other thickness was tried.", "The values leave out spin–orbit coupling.", "The remaining notes are on the crystal's structure and ground state.", "r²SCAN can make the volume of a compound of divalent Eu 5% too small. It also binds trivalent Eu too weakly, by about 0.6 eV for each Eu atom beyond its usual error, in our test against measurement.", "The magnetic orders were compared without spin–orbit coupling, which is strong on Ir, and can change which is lowest.", "r²SCAN can give a metal moments that are too large, or that the real one lacks, and can choose the wrong order."], "caution": "The crystal's structure or ground state is in some doubt; see the notes after the results.", "values": {"surface_energy_J_per_m2": 1.11, "work_function_eV": 5.21, "tensile_surface_stress_averaged_over_directions_N_per_m": 0.1, "outer_atoms_move_out_from_slab_middle_A": {"O": -0.15}, "moment_within_spheres_of_topmost_atoms_μB": {"Eu": 6.14, "Ir": 0.95}, "their_moment_within_spheres_in_the_crystal_μB": {"Eu": 6.14, "Ir": 0.98}}, "structure": {"cell": {"a": 5.421, "b": 5.679, "c": 9.337, "beta": 125}, "sites": [["Li", "2a", 0, 0, 0], ["Eu", "4e", 0.2361, 0.0618, 0.748], ["Ir", "2d", 0.5, 0, 0.5], ["O", "4e", 0.1583, 0.1848, 0.4557], ["O", "4e", 0.2704, 0.7095, 0.4518], ["O", "4e", 0.3463, 0.0263, 0.2557]], "relaxed_in": "r²SCAN", "starting_structure": "a measured one from the Crystallography Open Database", "slab": {"atoms": 40, "thickness_A": 11.4, "surface_cell": {"a": 5.42, "b": 7.65, "gamma": 90.5}}}, "ground_state": {"method": "r²SCAN", "program": "dft", "energy_above_hull_meV_per_atom": 0, "magnetic_order": "ferrimagnetic"}, "notes_on_the_results": {"notes": ["The remaining notes are on the crystal's structure and ground state.", "Its Eu has a moment of about 6 μB, which marks it as trivalent, or nearly so. The real trivalent ion has no moment in its ground state, since its orbital moment, which is left out here, cancels its spin. r²SCAN also puts its one empty majority-spin 4f level at or just above the Fermi level, which closes any real gap or makes it far too narrow.", "r²SCAN puts europium's filled 4f states too high, which often closes a gap, and then makes its magnetic order unreliable. In that functional the crystal's electrons nearly fill whole bands, so the real one may well be a semiconductor."]}, "run_times": {"this_property": ["The learned potential PET-OMat, first guess at the structure, which DFT may not use (20 atoms): 9 s on 4 vCPUs (Intel Xeon).", "The learned potential PET-OMat, screening and relaxations of candidate slabs, 3 runs (at most 96 atoms): from 2.2 min (1 face) to 7.0 min (14 faces) on 16 vCPUs, summing to 15 min.", "r²SCAN relaxation in a fixed cell, 5 runs (spin-polarised, cell with vacuum): from 2.7 min (40 atoms, 49 k-points, 6 steps) to 7.4 min (60 atoms, 28 k-points, 6 steps) on 16 vCPUs (AMD EPYC), summing to 22 min.", "r²SCAN single point, 8 runs (spin-polarised): from 71 s (20 atoms, 900 k-points) to 6.8 min (60 atoms, 60 k-points, cell with vacuum) on 16 vCPUs (AMD EPYC), summing to 27 min.", "Together these used 17 vCPU-hours.", "These runs were for 5 cuts of its faces together."]}}